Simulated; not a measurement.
{"formula": "La2ScRh4Si3", "space_group": "P-4m2", "property": "relaxed structure and formation energy", "method": {"name": "r²SCAN", "program": "dft", "known_error": "On alloys and other crystals with few anions or none in our tests, it missed measured formation enthalpies by 0.05 eV per atom and volumes by 1.5% on average. Its competing phases and elements may have used any of our builds. Put on one zero, their energies agreed within 0.13 meV per atom in nine of ten, but about one magnetic run in fifty ended in another state."}, "notes": ["A learned potential took the relaxation's first steps, and DFT finished it. No distortion of lower symmetry was looked for, except any that an order of spins or orbitals brings, so the crystal may be unstable against one.", "The hull is built from a list of measured and predicted phases of these elements, in the same method. Most of those were relaxed by a learned potential and then loosely by DFT, which in a few left the potential's cell as it was.", "In our tests the cohesive energies of 22 transition metals missed by 0.4 eV per atom on average, and a compound carries its elements' errors in proportion.", "The states at the Fermi level are averaged over about 0.1 eV.", "A label such as Rh1 counts that element's sites, in the structure's order.", "The formation energy is relative to double hcp La, hcp Sc (ferromagnetic in r²SCAN, unlike the real metal; the moments lower that metal by about 40 meV per Sc atom), fcc Rh and diamond Si.", "Our list of phases has no other structure of this formula, so none was compared."], "structure": {"cell": {"a": 4.151, "c": 10.634}, "sites": [["La", "2g", 0, 0.5, 0.2582], ["Sc", "1a", 0, 0, 0], ["Rh", "1c", 0.5, 0.5, 0.5], ["Rh", "1d", 0, 0, 0.5], ["Rh", "2g", 0, 0.5, 0.8517], ["Si", "1b", 0.5, 0.5, 0], ["Si", "2g", 0, 0.5, 0.6181]], "relaxed_in": "r²SCAN", "before_relaxation": {"source": "a calculated one from the Alexandria database", "space_group": "P-4m2", "cell": {"a": 4.161, "c": 10.695}, "sites": [["La", "2g", 0, 0.5, 0.259], ["Sc", "1a", 0, 0, 0], ["Rh", "1c", 0.5, 0.5, 0.5], ["Rh", "1d", 0, 0, 0.5], ["Rh", "2g", 0, 0.5, 0.8511], ["Si", "1b", 0.5, 0.5, 0], ["Si", "2g", 0, 0.5, 0.6191]]}}, "values": {"formation_energy_eV_per_atom": -1.08, "energy_above_hull_meV_per_atom": 17, "cohesive_energy_eV_per_atom": 5.85, "band_gap_eV": 0.0, "states_at_fermi_level_per_eV_per_atom": 0.52, "unenhanced_sommerfeld_coefficient_mJ_per_K2_per_mol_of_atoms": 1.22, "density_g_per_cm3": 7.42, "volume_Å3_per_atom": 18.32, "magnetic_order": "none", "dimensions_of_bonding": 3, "is_polar": false, "nearest_neighbours_Å": {"Rh–Si": 2.43, "Sc–Rh": 2.61, "La–Rh": 3.16}, "neighbours": {"La": "8 Rh (4 at 3.16 and 4 at 3.30 Å), 6 Si (4 at 3.22 and 2 at 3.44 Å) and 2 Sc at 3.44 Å [1 more Si at 3.83 Å]", "Sc": "4 Rh at 2.61 Å, 4 Si at 2.94 Å and 4 La at 3.44 Å [distorted cuboctahedron]", "Rh1 and Rh2": "4 Si at 2.43 Å, 4 Rh at 2.94 Å and 4 La at 3.30 Å", "Rh3": "3 Si (1 at 2.48 and 2 at 2.61 Å), 2 Sc at 2.61 Å and 4 La at 3.16 Å", "Si1": "4 Rh at 2.61 Å, 4 Sc at 2.94 Å and 4 La at 3.44 Å [distorted cuboctahedron]", "Si2": "5 Rh (4 at 2.43 and 1 at 2.48 Å) and 4 La at 3.22 Å [1 more La at 3.83 Å]"}, "shortest_distances_of_other_pairs_Å": {"Si–Si": 3.86}, "lowest_mixture_of_other_formulas": [{"formula": "LaRh2Si", "space_group": "Cmcm", "share_of_atoms": 0.4, "formation_energy_eV_per_atom": -1.071, "structure_is_by_analogy": true}, {"formula": "LaRhSi", "space_group": "P2_13", "share_of_atoms": 0.3, "formation_energy_eV_per_atom": -1.054, "structure_is_from": "the Materials Project"}, {"formula": "ScRhSi", "space_group": "Pnma", "share_of_atoms": 0.3, "formation_energy_eV_per_atom": -1.174, "structure_is_from": "the Materials Project"}], "energy_above_that_mixture_meV_per_atom": 17}, "notes_on_the_results": {"notes": ["No lower state came from starting with parallel spins."]}, "run_times": {"relaxation_and_ground_state": ["The learned potential PET-MAD, first guess at the structure, which DFT may not use (10 atoms): 19 s on 4 vCPUs (AMD EPYC).", "r²SCAN single point, 5 runs (10 atoms): from 10 s (196 k-points, light settings) to 21 s (486 k-points) on 4 vCPUs (AMD EPYC), summing to 87 s.", "r²SCAN relaxation (10 atoms, 200 k-points, 5 steps): 23 s on 4 vCPUs (AMD EPYC).", "r²SCAN single point with band energies (10 atoms, 256 k-points, bands at 126 k-points): 16 s on 16 vCPUs (AMD EPYC).", "Together these used 13 vCPU-minutes."]}}